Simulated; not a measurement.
{"property": "hyperfine couplings of a paramagnetic defect, as ESR and ENDOR would see them", "host": "α-Al₂O₃", "formula": "Al2O3", "defect": "C on a site of O next to Zn on a site of Al", "symbol": "C_O–Zn_Al", "charge": -1, "spin_S": "1", "method": "Every coupling is calculated by DFT, and not measured, in the plane-wave PAW program VASP 6.6.1 (a patched build), with the tensors as in Szász, Hornos, Marsman and Gali (Phys. Rev. B 88, 075202). Each is under its method's name: the screened hybrid HSE06; DD-PBE0, an unscreened hybrid with a share of 1/ε∞ = 0.322 of exact exchange (with ε∞ from r²SCAN in our DFT code); the meta-GGA r²SCAN; or the GGA PBEsol. With less exact exchange a trapped carrier tends to spread further. The cell has 190 sites, on r²SCAN's lattice from our DFT code, with the Γ point alone, a cutoff of 400 eV and the PAW files Al_GW, C, O and Zn_GW. The starting structure and the spin came from an earlier search over sites, shapes and spins, in r²SCAN and HSE06 in our DFT code. HSE06 relaxed it at that spin, aiming at forces under 0.05 eV/Å. Each method was then made self-consistent at that one structure and spin, from HSE06's orbitals. The contact term includes VASP's perturbative term for the core's polarisation at C and O, which VASP finds with a GGA's potential in every method. It leaves out the frozen core's polarisation at Al and Zn. The calculation is scalar-relativistic, with no spin–orbit coupling, and so has no g shift and no orbital term. It has no vibrations either. Nuclear spins, moments and abundances are from EasySpin's table, after Stone (IAEA INDC(NDS)-0658 and 0650). For Zn the quadrupole moment is from Stone's later table (INDC(NDS)-0833).", "lab_check": "For nuclei other than transition-metal guests' own, the method passed its check against 73 measured couplings of 45 centres: HSE06's median error in a coupling's size was 7%, with 65 within 30%. DD-PBE0's was 7%, r²SCAN's 10% and PBEsol's 19%. HSE06's median error in 16 measured quadrupole couplings' sizes was 8%, and 58 of 71 centres had the point group of their source's model. Signs weren't checked, and many of the measured values were read from abstracts or from others' tables. Another 8 measured centres have no finished calculation.", "known_error": "In tests in HSE06 on a few centres, the largest coupling of the atom with the most spin changed by up to 7% in a cell twice as large (5 centres, in SiC, AlN, Si₃N₄ and HfO₂), by up to 3% with a higher cutoff and finer grids (9 centres), and by under 1% when relaxed further (10). In the first two of those tests, weaker couplings changed by up to 11% and 6%. All of those were at the Γ point. For five more centres in smaller cells of InGaZnO₄, In₂O₃ and ZnO, three of them at a mean-value point, the higher cutoff and finer grids changed none by over 4%. In narrower gaps the spin reaches further, and the errors are larger: for Se⁺ in Si, in PBEsol, 512 sites on a mesh changed the nearest Si's coupling by about 20%, and a weaker one by over a factor of two. Each PAW file was tested on a few small radicals or free ions, against all-electron X2C in PySCF in the same functional, with the coupling's operator by our own code. Each isotope below has VASP's error in a for the worst test with s-like spin, and for the worst with pure p or d spin, whose a comes from polarisation alone, where there was such a test. Those errors are percentages of the all-electron HSE06 value, and a positive one lies on the side away from zero. With p or d spin, much of r²SCAN's and PBEsol's difference from HSE06 in a is this error in the core's treatment, so b and the atoms' spins compare the functionals more fairly. The field gradients weren't tested in that way. Quadrupole couplings of B, Zn, Ga, Ge and In may be somewhat off. Searching 61 defects again, with three times the random moves, found a lower state at 7 of their 183 stable charges (4%).", "definitions": "Couplings are for H = S·A·I, with the state's whole spin S, and include the sign of the isotope's magnetic moment. The isotropic part a is the contact term. The axial part b is half of the dipolar principal value of largest size, so an axial tensor has a + 2b along its axis and a − b across it. At g = 2, 28.0 MHz splits a line by 1 mT. Vzz is the electric field gradient's principal value of largest size, and η is |Vxx − Vyy|/|Vzz|. In the methods other than HSE06, b and Vzz are from the principal values whose axes lie nearest to HSE06's. An atom's spin is the net spin, in electrons, of all the space that is nearer to it than to any other atom, so a vacancy's is shared among its neighbours. The parts by angular momentum are those within its PAW sphere, which misses much of a diffuse orbital and can take in some of a neighbour's. Places are in Å from the defect's middle. They and the axes are in the Cartesian frame of the primitive cell below. A small v is a vacancy.", "notes": ["The quadrupole coupling of Al may be somewhat too small, through its PAW file."], "structure_in_HSE06": {"in_words": "One Zn lies on a 6-fold site of Al, with 5 O at 1.95 to 2.27 Å and 1 C at 2.14 Å. One C lies on a 4-fold site of O, with 3 Al at 1.91 to 2.07 Å and 1 Zn at 2.14 Å. Those two atoms are 2.14 Å apart.", "atoms_as_element_x_y_z_spin": ["Zn 0.38 0.66 0.75 0.09", "C -0.38 -0.66 -0.75 1.41", "Al -2.04 -0.68 0.20 0.01", "Al 0.52 -2.12 -1.66 0.05", "O -1.39 0.55 1.54 0.02", "O 1.23 2.27 1.46 0.00", "O 1.45 -0.83 1.46 0.04", "Al 0.53 0.66 -2.05 0.06", "O -0.27 1.98 -0.82 0.07", "O 2.00 0.65 -0.84 0.04"]}, "spin_on_all_atoms_by_element": {"HSE06": {"Al": 0.14, "C": 1.41, "O": 0.36, "Zn": 0.09}, "DD-PBE0": {"Al": 0.13, "C": 1.43, "O": 0.35, "Zn": 0.08}, "r²SCAN": {"Al": 0.12, "C": 1.4, "O": 0.39, "Zn": 0.09}, "PBEsol": {"Al": 0.14, "C": 1.32, "O": 0.44, "Zn": 0.1}}, "isotopes": {"¹³C": {"I": "1/2", "γ/2π_MHz/T": 10.708, "natural_abundance_percent": 1.07, "tests_on_radicals": {"with s-like spin": {"all_electron_a_in_HSE06_MHz": 288, "VASP's_error_percent": {"HSE06": 1, "r²SCAN": 9, "PBEsol": 5}}, "with pure p spin": {"all_electron_a_in_HSE06_MHz": 83.2, "VASP's_error_percent": {"HSE06": 5, "r²SCAN": 40, "PBEsol": 19}}, "VASP's_error_in_b_in_HSE06_percent": 3}}, "⁶⁷Zn": {"I": "5/2", "γ/2π_MHz/T": 2.669, "Q_barn": 0.122, "natural_abundance_percent": 4.1, "tests_on_radicals": {"with s-like spin": {"all_electron_a_in_HSE06_MHz": 577, "VASP's_error_percent": {"HSE06": -2, "r²SCAN": -1, "PBEsol": 0}}, "VASP's_error_in_b_in_HSE06_percent": 3}}, "²⁷Al": {"I": "5/2", "γ/2π_MHz/T": 11.103, "Q_barn": 0.1466, "natural_abundance_percent": 100.0, "tests_on_radicals": {"with s-like spin": {"all_electron_a_in_HSE06_MHz": 640, "VASP's_error_percent": {"HSE06": -1, "r²SCAN": -5, "PBEsol": 0}}, "with pure p spin": {"all_electron_a_in_HSE06_MHz": -118, "VASP's_error_percent": {"HSE06": 4, "r²SCAN": 11, "PBEsol": -4}}, "VASP's_error_in_b_in_HSE06_percent": 0}}, "¹⁷O": {"I": "5/2", "γ/2π_MHz/T": -5.774, "Q_barn": -0.0256, "natural_abundance_percent": 0.038, "tests_on_radicals": {"with s-like spin": {"all_electron_a_in_HSE06_MHz": -275, "VASP's_error_percent": {"HSE06": 3, "r²SCAN": 15, "PBEsol": 6}}, "with pure p spin": {"all_electron_a_in_HSE06_MHz": -58.8, "VASP's_error_percent": {"HSE06": 5, "r²SCAN": 69, "PBEsol": 19}}, "VASP's_error_in_b_in_HSE06_percent": 2}}}, "about_the_shells": "No symmetry was imposed on the runs. The approximate point group has those of the crystal's operations that keep the nearby atoms within 0.07 Å (0.2 Å in a flexible network, if its bonds match), and the main spins and their couplings within 15%, in HSE06 or on a mesh if one was run. Spins and tensors are averaged over it, since the supercell and its k-point often have less symmetry than the defect. Where they split like nuclei by more than that, the group found is too low. A shell is the nuclei of one element that lie about as far from the defect's middle and whose principal values match within about 5% of the largest, by symmetry or by chance. Its values are their mean, and its place, neighbours and axis are those of one of them. Only the defect's own atoms, those with the most spin and the most strongly coupled are given, and none that lies nearly as close to the defect's image in the next cell. The values are for one frozen structure, whose spin can be gathered on fewer atoms than ESR finds. A real centre that hops or tunnels between like distortions shows their average, and one on another of the host's sites may differ.", "approximate_point_group": "C1", "shells": [{"nucleus": "¹³C", "count": 1, "role": "the defect's own and the one with the most spin in HSE06", "place_Å": "-0.38 -0.66 -0.75", "neighbours": "3 Al at 1.91 to 2.07 Å and 1 Zn at 2.14 Å", "spin_on_each_atom": {"HSE06": 1.414, "DD-PBE0": 1.433, "r²SCAN": 1.401, "PBEsol": 1.317}, "spin_in_its_sphere_in_HSE06": {"s": 0.032, "p": 0.742}, "isotropic_a_MHz": {"r²SCAN": 75.6, "PBEsol": 29.5}, "core's_part_of_a_in_HSE06_MHz": -76.5, "axial_b_MHz": {"HSE06": -34.2, "DD-PBE0": -34.5, "r²SCAN": -34.3, "PBEsol": -31.3}, "principal_values_in_HSE06_MHz": [60.3, 53.0, -45.8], "axis_of_b_in_HSE06": "0.76 -0.19 -0.62"}, {"nucleus": "⁶⁷Zn", "count": 1, "role": "the defect's own", "place_Å": "0.38 0.66 0.75", "from_the_nearest_atom_with_the_most_spin_Å": 2.14, "neighbours": "4 O at 1.95 to 2.16 Å and 1 C at 2.14 Å", "spin_on_each_atom": {"HSE06": 0.086, "DD-PBE0": 0.083, "r²SCAN": 0.091, "PBEsol": 0.101}, "spin_in_its_sphere_in_HSE06": {"s": 0.015, "p": 0.025, "d": 0.041}, "isotropic_a_MHz": {"HSE06": 29.9, "DD-PBE0": 29.3, "r²SCAN": 29.1, "PBEsol": 35.3}, "axial_b_MHz": {"HSE06": 5.02, "DD-PBE0": 4.91, "r²SCAN": 5.36, "PBEsol": 5.59}, "principal_values_in_HSE06_MHz": [39.9, 25.5, 24.2], "axis_of_b_in_HSE06": "0.28 0.63 0.72", "quadrupole_coupling_eQVzz/h_MHz": {"HSE06": 11.1, "DD-PBE0": 11.2, "r²SCAN": 10.9, "PBEsol": 10.4}, "η_in_HSE06": 0.25}, {"nucleus": "²⁷Al", "count": 1, "place_Å": "0.53 0.66 -2.05", "from_the_nearest_atom_with_the_most_spin_Å": 2.07, "neighbours": "5 O at 1.86 to 1.97 Å and 1 C at 2.07 Å", "spin_on_each_atom": {"HSE06": 0.06, "DD-PBE0": 0.06, "r²SCAN": 0.056, "PBEsol": 0.059}, "spin_in_its_sphere_in_HSE06": {"s": 0.009, "p": 0.02, "d": 0.013}, "isotropic_a_MHz": {"HSE06": 37.8, "DD-PBE0": 37.9, "r²SCAN": 35.6, "PBEsol": 39.9}, "axial_b_MHz": {"HSE06": 6.04, "DD-PBE0": 6.11, "r²SCAN": 5.78, "PBEsol": 5.69}, "principal_values_in_HSE06_MHz": [49.9, 31.9, 31.6], "axis_of_b_in_HSE06": "-0.51 -0.60 0.62", "quadrupole_coupling_eQVzz/h_MHz": {"HSE06": -3.63, "DD-PBE0": -3.58, "r²SCAN": -3.73, "PBEsol": -3.97}, "η_in_HSE06": 0.55}, {"nucleus": "²⁷Al", "count": 1, "place_Å": "0.52 -2.12 -1.66", "from_the_nearest_atom_with_the_most_spin_Å": 1.94, "neighbours": "5 O at 1.86 to 1.99 Å and 1 C at 1.94 Å", "spin_on_each_atom": {"HSE06": 0.053, "DD-PBE0": 0.053, "r²SCAN": 0.048, "PBEsol": 0.053}, "spin_in_its_sphere_in_HSE06": {"s": 0.007, "p": 0.016, "d": 0.013}, "isotropic_a_MHz": {"HSE06": 29.3, "DD-PBE0": 29.5, "r²SCAN": 24.8, "PBEsol": 29.5}, "axial_b_MHz": {"HSE06": 5.2, "DD-PBE0": 5.26, "r²SCAN": 4.86, "PBEsol": 4.89}, "principal_values_in_HSE06_MHz": [39.7, 24.7, 23.5], "axis_of_b_in_HSE06": "-0.54 0.61 0.58", "quadrupole_coupling_eQVzz/h_MHz": {"HSE06": -9.25, "DD-PBE0": -9.29, "r²SCAN": -9.28, "PBEsol": -9.25}, "η_in_HSE06": 0.24}, {"nucleus": "¹⁷O", "count": 1, "place_Å": "-0.27 1.98 -0.82", "from_the_nearest_atom_with_the_most_spin_Å": 2.64, "neighbours": "3 Al at 1.81 to 1.97 Å and 1 Zn at 2.16 Å", "spin_on_each_atom": {"HSE06": 0.073, "DD-PBE0": 0.07, "r²SCAN": 0.077, "PBEsol": 0.086}, "spin_in_its_sphere_in_HSE06": {"s": 0.005, "p": 0.059}, "isotropic_a_MHz": {"HSE06": -20.8, "DD-PBE0": -21.2, "r²SCAN": -22.4, "PBEsol": -19.0}, "core's_part_of_a_in_HSE06_MHz": 4.8, "axial_b_MHz": {"HSE06": -5.96, "DD-PBE0": -5.79, "r²SCAN": -6.27, "PBEsol": -6.54}, "principal_values_in_HSE06_MHz": [-32.7, -15.2, -14.4], "axis_of_b_in_HSE06": "-0.06 0.97 -0.25", "quadrupole_coupling_eQVzz/h_MHz": {"HSE06": 2.2, "DD-PBE0": 2.23, "r²SCAN": 2.03, "PBEsol": 1.95}, "η_in_HSE06": 0.63}, {"nucleus": "²⁷Al", "count": 1, "place_Å": "-2.04 -0.68 0.20", "from_the_nearest_atom_with_the_most_spin_Å": 1.91, "neighbours": "5 O at 1.87 to 2.01 Å and 1 C at 1.91 Å", "spin_on_each_atom": {"HSE06": 0.012, "DD-PBE0": 0.012, "r²SCAN": 0.007, "PBEsol": 0.013}, "spin_in_its_sphere_in_HSE06": {"s": -0.005, "p": -0.004, "d": 0.006}, "isotropic_a_MHz": {"HSE06": -25.2, "DD-PBE0": -26.0, "r²SCAN": -29.6, "PBEsol": -23.5}, "axial_b_MHz": {"HSE06": 1.29, "DD-PBE0": 1.31, "r²SCAN": 1.05, "PBEsol": 1.21}, "principal_values_in_HSE06_MHz": [-27.0, -26.1, -22.7], "axis_of_b_in_HSE06": "-0.57 0.25 0.78", "quadrupole_coupling_eQVzz/h_MHz": {"HSE06": -13.6, "DD-PBE0": -13.7, "r²SCAN": -13.5, "PBEsol": -13.3}, "η_in_HSE06": 0.12}, {"nucleus": "¹⁷O", "count": 1, "place_Å": "1.45 -0.83 1.46", "from_the_nearest_atom_with_the_most_spin_Å": 2.88, "neighbours": "3 Al at 1.82 to 1.93 Å and 1 Zn at 1.96 Å", "spin_on_each_atom": {"HSE06": 0.038, "DD-PBE0": 0.037, "r²SCAN": 0.04, "PBEsol": 0.044}, "spin_in_its_sphere_in_HSE06": {"s": 0.003, "p": 0.027}, "isotropic_a_MHz": {"HSE06": -14.4, "DD-PBE0": -14.4, "r²SCAN": -15.7, "PBEsol": -14.8}, "core's_part_of_a_in_HSE06_MHz": 2.14, "axial_b_MHz": {"HSE06": -2.95, "DD-PBE0": -2.88, "r²SCAN": -3.18, "PBEsol": -3.29}, "principal_values_in_HSE06_MHz": [-20.3, -11.6, -11.3], "axis_of_b_in_HSE06": "0.68 -0.30 0.67", "quadrupole_coupling_eQVzz/h_MHz": {"HSE06": 2.23, "DD-PBE0": 2.22, "r²SCAN": 2.15, "PBEsol": 2.15}, "η_in_HSE06": 0.37}, {"nucleus": "¹⁷O", "count": 1, "place_Å": "-1.19 0.77 -2.91", "from_the_nearest_atom_with_the_most_spin_Å": 2.71, "neighbours": "4 Al at 1.84 to 1.97 Å", "spin_on_each_atom": {"HSE06": 0.041, "DD-PBE0": 0.04, "r²SCAN": 0.042, "PBEsol": 0.046}, "spin_in_its_sphere_in_HSE06": {"s": 0.003, "p": 0.028}, "isotropic_a_MHz": {"HSE06": -13.6, "DD-PBE0": -13.8, "r²SCAN": -14.8, "PBEsol": -12.9}, "core's_part_of_a_in_HSE06_MHz": 2.24, "axial_b_MHz": {"HSE06": -3.19, "DD-PBE0": -3.14, "r²SCAN": -3.39, "PBEsol": -3.47}, "principal_values_in_HSE06_MHz": [-20.0, -10.5, -10.3], "axis_of_b_in_HSE06": "0.30 -0.55 0.78", "quadrupole_coupling_eQVzz/h_MHz": {"HSE06": 2.16, "DD-PBE0": 2.16, "r²SCAN": 2.04, "PBEsol": 2.01}, "η_in_HSE06": 0.41}], "zero_field_splitting": {"about": "It's for H = D(Sz² − S(S+1)/3) + E(Sx² − Sy²), and has only the electrons' magnetic dipole interaction, in one spin-polarised determinant. That leaves out spin–orbit coupling, which matters beside heavier atoms, or where two spins share one atom or a diatomic. It isn't corrected for spin contamination, which can change it by tens of per cent. A D or an E under about 150 MHz can be wholly the supercell's, and where E is near D/3, D's sign means little. Unless symmetry makes it zero, a small E beside a large D is rough, and is given only as a bound. It missed its check against 8 measured centres in diamond, SiC and h-BN: HSE06's median error in D's size was 42%, with 6 too large, and PBEsol's was 23%.", "D_MHz": {"HSE06": 20312, "DD-PBE0": 20831, "r²SCAN": 20918, "PBEsol": 17395}, "size_of_E_MHz": {"HSE06": "under 340", "DD-PBE0": "under 340"}, "axis_in_HSE06": "0.76 -0.19 -0.62"}, "agreement_between_methods": {"about": "Each is against HSE06. The overlap is 1 − Σ|s − s′|/Σ(|s| + |s′|) over all atoms, and is 1 where their spins are the same. The counts and the mean are over the shells above that have a principal value of 5 MHz or more in HSE06, and the mean is of the changes' sizes, in the principal value whose axis lies nearest to that of HSE06's largest.", "DD-PBE0": {"overlap_of_the_atoms'_spins": 0.99, "shells_with_the_same_sign_of_a": "8 of 8", "same_strongest_shell": true, "mean_change_in_the_largest_principal_value_percent": 1}, "r²SCAN": {"overlap_of_the_atoms'_spins": 0.99, "shells_with_the_same_sign_of_a": "8 of 8", "same_strongest_shell": true, "mean_change_in_the_largest_principal_value_percent": 18}, "PBEsol": {"overlap_of_the_atoms'_spins": 0.95, "shells_with_the_same_sign_of_a": "8 of 8", "same_strongest_shell": true, "mean_change_in_the_largest_principal_value_percent": 6}}, "host_crystal": {"space_group": "R-3c", "primitive_cell_Å": ["-4.7596 0.0000 0.0000", "2.3798 -4.1219 0.0000", "-2.3798 1.3740 4.3321"], "supercell_matrix": [[-2, -3, -1], [0, 2, -1], [3, 0, -1]], "nearest_image_Å": 12.7}, "run_times": ["a rough start in PBEsol or PBEsol+U, an HSE06 relaxation, and the couplings in HSE06 and then in the three other methods, in VASP (190 atoms): 4,209 s on 16 vCPUs (AMD EPYC)."]}